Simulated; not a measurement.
{"formula": "Zr6MnS2", "space_group": "P-62m", "property": "magnetic ground state among collinear orders", "method": {"name": "r²SCAN", "program": "dft", "known_error": "On metals of V to Ni other than oxides and halides in our tests, it told rightly whether a magnet has a net moment or is an antiferromagnet in 82 of 96, made strong magnets' net moments 14% too large on average, and gave moments to 13 of 22 that have no magnetic order. Its competing phases and elements may have used any of our builds. Put on one zero, their energies agreed within 0.13 meV per atom in nine of ten, but about one magnetic run in fifty ended in another state."}, "notes": ["The moments are spins alone, and a site's is that within a sphere whose radius is about 0.4 of its atom's shortest bond.", "A label such as Zr1 counts that element's sites, in the structure's order.", "Plain r²SCAN's moments in the antiferromagnetic metals that we tested were about right where the measured ones are large, but 1 to 2 μB too high where those are about 2 μB or less. Plain r²SCAN also gives moments, small or large, to many metals that have no magnetic order."], "caution": "Some of these results are doubtful; see the notes after them.", "structure": {"cell": {"a": 7.317, "c": 3.625}, "sites": [["Zr", "3f", 0.4208, 0, 0], ["Zr", "3g", 0.7475, 0, 0.5], ["Mn", "1a", 0, 0, 0], ["S", "2d", "1/3", "2/3", 0.5]], "relaxed_in": "r²SCAN", "starting_structure": "a calculated one from the Alexandria database"}, "values": {"magnetic_order": "antiferromagnetic", "kind_of_order_is_decided_in_this_method": true, "net_moment_μB_per_formula_unit": 0.0, "site_moments_μB": {"Zr1": [0.04, -0.04, 0.0], "Zr2": [0.12, -0.12], "Mn": [2.39, -2.39]}, "list_of_orders": [{"order": "the ground state's order (spins opposed in none of the Mn–Mn pairs at 3.61 Å and 2/3 at 7.32 Å)", "energy_meV_per_magnetic_atom": -10.3}, {"order": "spins opposed in none of the Mn–Mn pairs at 3.61 Å and 1/3 at 7.32 Å", "energy_meV_per_magnetic_atom": -1.6}, {"order": "parallel spins", "energy_meV_per_magnetic_atom": 0}, {"order": "spins opposed in half of the Mn–Mn pairs at 3.61 Å and 2/3 at 7.32 Å", "energy_meV_per_magnetic_atom": 66}, {"order": "spins opposed in all of the Mn–Mn pairs at 3.61 Å and none at 7.32 Å", "energy_meV_per_magnetic_atom": 144}]}, "ground_state": {"method": "r²SCAN", "program": "dft", "energy_above_hull_meV_per_atom": 117}, "notes_on_the_results": {"notes": ["By their coarse meshes of k-points, the list's energies can be several meV off.", "Spins are parallel out to 7.25 Å, and opposed in 2/3 of the Mn–Mn pairs at 7.32 Å and in 2/3 at 8.17 Å. The spins form alternating (100) layers, 6.3 Å apart.", "This is the lowest state found from 12 collinear starts. The list's distances and energies, per Mn, are from rougher runs with fewer k-points, on the structure relaxed from parallel spins. With the two compared states relaxed and with the full k-points, this state lies 6.7 meV per Mn below parallel spins. The list leaves out further states, from +78 up."]}}